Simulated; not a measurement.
{"formula": "RbPSeS2", "space_group": "Immm", "property": "phonon spectrum", "method": {"name": "harmonic phonons by finite displacements in r²SCAN+rVV10", "program": "The DFT code for the forces and phonopy 4.13 for the interpolation, with our own scripts for the force constants and sums", "known_error": "In our tests of r²SCAN on insulators without moments, the highest optical frequency at Γ, without any longitudinal shift, was typically 1.3% from the measured one (91 crystals) and the entropy at 298 K 1.2% (62), with nine in ten within about 6 and 4%, but one soft polar mode was 30% too low."}, "notes": ["The force constants are from frozen waves at 5 distinct wavevectors, on a superlattice that is at least 14 Å across.", "The LO–TO splitting is from Born charges and ε∞ found by perturbation theory with r²SCAN.", "The optical frequencies at Γ are without the shift of the longitudinal modes.", "The sums over the modes are given whether or not the crystal survives to each temperature, and leave out anharmonicity and thermal expansion.", "An instability between the calculated wavevectors could be missed, as could a weak one to a uniform strain.", "The Debye temperature is that of a Debye spectrum with the same mean frequency, and can lie far from the usual one, which rests on the sound waves.", "The dispersion's lines are in the reciprocal axes of the conventional cell, and run from Γ up to the wave that doubles the primitive cell. A point with * is interpolated, which is least sure for the lowest branches, and can make a real mode imaginary. At ζ = 0 the longitudinal modes have their shift for that direction.", "Wavevectors q are in the reciprocal axes of the conventional cell.", "The remaining notes are on the crystal's structure and ground state.", "The gap in r²SCAN+rVV10 is typically 20 to 30% too narrow, by our tests."], "values": {"has_imaginary_modes": false, "highest_frequency_cm-1": 680, "optical_frequencies_at_gamma_cm-1": [43, 49, 51, 57, 63, 73, 74, 76, 89, 96, 111, 144, 148, 154, 181, 189, 199, 200, 222, 295, 307, 327, 440, 526, 579, 648, 655], "highest_longitudinal_frequency_at_gamma_cm-1": 680, "frequencies_at_zone_boundary_cm-1": {"q = (0, 0, 1)": [20, 29, 48, 50, 50, 58, 64, 68, 72, 80, 82, 98, 104, 121, 135, 156, 165, 182, 183, 196, 200, 222, 293, 311, 326, 426, 548, 594, 633, 653], "q = (0, 1/2, 1/2)": [21, 29, 36, 51, 55, 55, 62, 62, 70, 73, 85, 94, 97, 126, 133, 150, 160, 183, 186, 197, 202, 221, 294, 312, 326, 434, 546, 583, 644, 649], "q = (1/2, 1/2, 0)": [32, 40, 46, 62, 64, 71, 74, 75, 75, 78, 82, 84, 93, 127, 134, 148, 158, 183, 190, 196, 204, 219, 292, 300, 322, 430, 525, 579, 652, 664], "q = (1/2, 0, 1/2)": [34, 39, 48, 57, 67, 67, 73, 74, 75, 77, 82, 83, 96, 126, 132, 145, 158, 185, 191, 196, 205, 219, 292, 303, 322, 430, 531, 579, 657, 668]}, "dispersion_cm-1": {"(ζ, 0, 0)": {"ζ = 0": [0, 0, 0, 43, 49, 51, 63, 63, 73, 74, 76, 89, 106, 111, 144, 148, 154, 181, 189, 199, 200, 222, 295, 307, 327, 440, 526, 579, 655, 680], "ζ = 1/2*": [32, 36, 46, 62, 62, 71, 71, 72, 72, 77, 82, 86, 97, 126, 132, 148, 160, 185, 188, 196, 202, 220, 292, 300, 323, 430, 527, 582, 656, 669], "ζ = 1": [20, 29, 48, 50, 50, 58, 64, 68, 72, 80, 82, 98, 104, 121, 135, 156, 165, 182, 183, 196, 200, 222, 293, 311, 326, 426, 548, 594, 633, 653]}, "(0, ζ, 0)": {"ζ = 0": [0, 0, 0, 43, 49, 51, 57, 73, 74, 75, 76, 89, 96, 111, 144, 148, 157, 181, 189, 199, 200, 222, 295, 307, 327, 443, 526, 579, 648, 655], "ζ = 1/2*": [19, 29, 39, 45, 52, 57, 63, 64, 75, 77, 81, 93, 100, 124, 134, 151, 163, 182, 184, 199, 200, 222, 292, 312, 327, 435, 535, 583, 640, 649], "ζ = 1": [20, 29, 48, 50, 50, 58, 64, 68, 72, 80, 82, 98, 104, 121, 135, 156, 165, 182, 183, 196, 200, 222, 293, 311, 326, 426, 548, 594, 633, 653]}, "(0, 0, ζ)": {"ζ = 0": [0, 0, 0, 43, 49, 51, 57, 63, 74, 76, 82, 89, 96, 111, 144, 148, 154, 181, 189, 199, 201, 222, 295, 318, 327, 440, 570, 579, 648, 655], "ζ = 1/2*": [13, 28, 39, 44, 50, 53, 60, 64, 67, 79, 84, 94, 99, 116, 140, 150, 158, 184, 186, 195, 203, 221, 294, 315, 326, 433, 553, 592, 641, 657], "ζ = 1": [20, 29, 48, 50, 50, 58, 64, 68, 72, 80, 82, 98, 104, 121, 135, 156, 165, 182, 183, 196, 200, 222, 293, 311, 326, 426, 548, 594, 633, 653]}}, "density_of_states": {"bin_width_cm-1": 40, "percent_of_modes": [6, 28, 10, 12, 11, 6, 0, 7, 3, 0, 3, 0, 0, 3, 3, 0, 6]}, "mean_frequency_cm-1": 206, "mean_frequency_by_element_cm-1": {"Rb": 67, "P": 391, "Se": 140, "S": 215}, "debye_temperature_of_the_mean_frequency_K": 395, "widest_gap_cm-1": 99, "branch_groups": [{"branches": 17, "range_cm-1": [0, 165], "kinetic_energy_percent": {"S": 38, "Rb": 35, "Se": 22}}, {"branches": 4, "range_cm-1": [181, 205], "kinetic_energy_percent": {"S": 61, "Se": 27, "P": 11}}, {"branches": 1, "range_cm-1": [218, 222], "kinetic_energy_percent": {"Se": 71, "S": 28}}, {"branches": 3, "range_cm-1": [292, 327], "kinetic_energy_percent": {"P": 52, "S": 35, "Se": 12}}, {"branches": 1, "range_cm-1": [426, 443], "kinetic_energy_percent": {"P": 81, "Se": 15}}, {"branches": 1, "range_cm-1": [524, 570], "kinetic_energy_percent": {"S": 55, "P": 44}}, {"branches": 1, "range_cm-1": [577, 594], "kinetic_energy_percent": {"P": 56, "S": 44}}, {"branches": 2, "range_cm-1": [633, 680], "kinetic_energy_percent": {"P": 62, "S": 38}}], "zero_point_energy_meV_per_atom": 38.3, "vibrational_free_energy_meV_per_atom": {"50 K": 37, "100 K": 31, "200 K": 8, "298 K": -25, "600 K": -166, "1000 K": -412}, "vibrational_entropy_J_per_K_mol_atoms": {"50 K": 6.8, "100 K": 15.5, "200 K": 27.8, "298 K": 36.3, "600 K": 52.6, "1000 K": 65.0}, "isochoric_heat_capacity_J_per_K_mol_atoms": {"50 K": 9.6, "100 K": 15.3, "200 K": 20.1, "298 K": 22.1, "600 K": 24.1, "1000 K": 24.6}, "isochoric_specific_heat_at_298_K_J_per_g_K": 0.427, "mean_on_site_force_constant_N_per_m": {"Rb": 26, "P": 354, "Se": 131, "S": 146}, "rms_displacement_along_one_axis_at_298_K_Å": {"Rb": 0.179, "P": 0.142, "Se": 0.159, "S": 0.172}, "rms_displacement_along_one_axis_at_0_K_Å": {"Rb": 0.058, "P": 0.053, "Se": 0.051, "S": 0.067}, "rms_displacement_by_axis_at_298_K_Å": {"Rb": {"a": 0.177, "b": 0.175, "c": 0.186}, "P": {"a": 0.139, "b": 0.157, "c": 0.127}, "Se": {"a": 0.186, "b": 0.146, "c": 0.14}, "S": {"a": 0.157, "b": 0.192, "c": 0.166}}}, "structure": {"cell": {"a": 7.034, "b": 8.296, "c": 9.46}, "sites": [["Rb", "4g", 0, 0.2628, 0], ["P", "4i", 0, 0, 0.3344], ["Se", "4h", 0, 0.2039, 0.5], ["S", "8m", 0.2417, 0, 0.2273]], "relaxed_in": "r²SCAN+rVV10", "starting_structure": "a calculated one, made by putting other elements into a structure from the Materials Project or the Crystallography Open Database and relaxing it with the learned potential PET-OMat"}, "ground_state": {"method": "r²SCAN+rVV10", "program": "dft", "energy_above_hull_meV_per_atom": 7, "magnetic_order": "none"}, "notes_on_the_results": {"notes": ["The zone's boundary is listed only where a wave doubles the cell. The softest mode there has 46% of its kinetic energy on Se, 39% on Rb and 13% on S, and moves the atoms mostly along a. Se moves furthest."]}, "run_times": {"this_property": ["r²SCAN+rVV10 single point (10 atoms, 128 k-points): 13 s on 4 vCPUs (AMD EPYC).", "r²SCAN+rVV10 single point, 42 runs: from 13 s (10 atoms, 128 k-points) to 58 s (20 atoms, 64 k-points) on 16 vCPUs (Intel Xeon), summing to 21 min.", "r²SCAN DFPT permittivity and Born charges with their ground state (10 atoms, 72 k-points, further k-points of its own for the field's response): 19 s on 16 vCPUs (Intel Xeon).", "phonopy, phonon spectrum and thermal properties from given force constants (10 atoms): 3 s on 4 vCPUs (AMD EPYC).", "phonopy, phonon density of states from given force constants (10 atoms): 2 s on 4 vCPUs (AMD EPYC).", "phonopy, phonon dispersion from given force constants (10 atoms): 2 s on 4 vCPUs (AMD EPYC).", "Together these used 5.8 vCPU-hours."]}}